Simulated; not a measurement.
{"formula": "Fr2Mg2S3", "space_group": "C2/m", "property": "spin–orbit splittings at the band edges", "method": {"name": "r²SCAN with spin–orbit coupling", "program": "dft", "known_error": "In our tests on 11 semiconductors with no atom heavier than tellurium, r²SCAN's split-off energies were typically 5% under the measured ones (in Carrier and Wei, arXiv:cond-mat/0403409), while its gaps are usually too narrow, and its spin splittings have had only one test against measurement (Sakano et al., arXiv:1205.3005)."}, "notes": ["The bands, and so the gap, were made self-consistent with spin–orbit coupling, with no atom moved.", "The crystal has an inversion, which with time reversal keeps every level twofold, so no band's spins are split.", "Coordinates of k are in the reciprocal axes of the conventional cell.", "The remaining notes are on the crystal's structure and ground state.", "Nearly all the compounds of Fr from which the hull is built are copies of like elements' compounds, so a missing competing phase is likelier than usual.", "The gap in r²SCAN+rVV10 is typically 20 to 30% too narrow, by our tests."], "structure": {"cell": {"a": 13.7, "b": 4.182, "c": 8.826, "beta": 123.63}, "sites": [["Fr", "4i", 0.4257, 0, 0.6437], ["Mg", "4i", 0.1923, 0, 0.0645], ["S", "2a", 0, 0, 0], ["S", "4i", 0.1953, 0, 0.7833]], "relaxed_in": "r²SCAN+rVV10", "starting_structure": "a guess, made by putting other elements into another crystal's structure, with its cell estimated from like compounds, by learned potentials and a fit to DFT's volumes"}, "values": {"r²SCAN_gap_without_the_coupling_eV": 2.72, "r²SCAN_gap_with_the_coupling_eV": 2.72, "valence_top_at": "zone-boundary point k = (1, 0, −0.5)", "conduction_bottom_at": "Γ", "valence_spin_splitting_meV": 0, "valence_spin_splitting_coefficient_α_eV_Å": 0, "conduction_spin_splitting_meV": 0, "conduction_spin_splitting_coefficient_α_eV_Å": 0}, "ground_state": {"method": "r²SCAN+rVV10", "program": "dft", "energy_above_hull_meV_per_atom": 23, "magnetic_order": "none"}, "notes_on_the_results": {"notes": ["Without the coupling, neither edge is a threefold level that lies clear of the other bands, so no split-off energy is given."]}, "run_times": {"this_property": ["r²SCAN single point, 2 runs (7 atoms): 10 s (48 k-points) and 23 s (200 k-points) on 4 vCPUs (Intel Xeon).", "r²SCAN single point with band energies, 2 runs (7 atoms, 48 k-points): 10 s (bands at 10 k-points) and 22 s (bands at 88 k-points) on 4 vCPUs (Intel Xeon).", "r²SCAN+SOC single point with band energies (7 atoms, 48 k-points, with a search for the band edges over many further k-points): 2.1 min on 16 vCPUs (Intel Xeon).", "Together these used 38 vCPU-minutes."]}}